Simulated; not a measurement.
{"formula": "SmAuAl", "space_group": "Pnma", "property": "optical response and colour of a metal", "method": {"name": "r²SCAN", "program": "our DFT code", "known_error": "In our tests on 21 metals, its reflectance near 633 nm missed the measured one by 4 percentage points in the median, but by 19 to 28 in copper, TiN and AuAl₂, and in an earlier test by 38 in VN."}, "notes": ["The spectrum is that of independent particles, without local fields or spin–orbit coupling. The free electrons' damping isn't calculated, but taken as 0.1 eV. The transitions between bands are smeared by 0.1 eV, and their lifetimes, which would smooth peaks and dips, are left out.", "A reflectance is a flat surface's at normal incidence, and the colour is that of its mirror reflection in daylight. They and ε are means over polarisations. The film is free-standing and has that mean ε, and the sunlight is AM1.5G. The sphere is far smaller than the wavelength, and a value for a range is a mean over photon energy.", "r²SCAN puts the filled d bands of Au too high, so any transitions from them begin too low, in a true metal by some tenths of an eV. The 4f electrons of Sm are held in the core, so every transition from or to them is missing.", "The lowest plasmon is taken as the first energy at which ε₁ rises through zero with an ε₂ under 2, or under 5 if that zero is sharp. The strongest peak of energy loss can lie far higher. Over 8 eV ε₁ often grazes zero, so the plasmon can be many eV wide, and another zero could have counted. Its energy hasn't been tested against measurement.", "The remaining notes are on the crystal's structure and ground state.", "Sm is calculated as trivalent, with its 4f electrons held in the core, so their moment and levels are left out. Its PAW file is pslibrary's, regenerated with an added f projector that was set by agreement with VASP.", "The ground state's values with spin–orbit coupling are our DFT code's without it, plus the changes that VASP finds in r²SCAN, since our DFT code can't add it with our PAW files that hold 4f electrons in the core."], "caution": "The crystal's structure or ground state is in some doubt; see the notes after the results.", "structure": {"cell": {"a": 7.373, "b": 4.51, "c": 7.782}, "sites": [["Sm", "4c", 0.0082, 0.25, 0.1967], ["Au", "4c", 0.2924, 0.25, 0.9067], ["Al", "4c", 0.1728, 0.25, 0.5793]], "relaxed_in": "r²SCAN", "starting_structure": "a calculated one from the Materials Project"}, "values": {"unscreened_plasma_energy_of_free_electrons_eV": 3.34, "least_unscreened_plasma_energy_over_polarisations_eV": 2.74, "polarisation_of_plasmon_and_onset": "along b", "lowest_plasmon_eV": 13.31, "interband_onset_eV": null, "reflectance_percent": {"450 nm": 42, "550 nm": 51, "633 nm": 56, "650 nm": 57}, "permittivity_at_633_nm": {"ε1": -3.9, "ε2": 17}, "interband_ε2": {"0.5 eV": 50, "0.75 eV": 35, "1 eV": 40, "1.25 eV": 29, "1.5 eV": 23, "2 eV": 16, "3 eV": 8.7, "5 eV": 8.2}, "plasmonic_quality_−ε1/ε2_at_633_nm": 0.23, "colour_CIELAB": {"L*": 77, "a*": 2, "b*": 9, "C*": 9}, "sunlight_absorbed_by_an_opaque_piece_percent": 43, "daylight_through_a_10_nm_film_percent": 33, "width_of_hyperbolic_range_eV": 0.0, "absorption_of_a_small_sphere_in_water_um2_per_um3": {"400 to 700 nm": 22, "700 to 1350 nm": 5.6}, "mean_interband_ε2_from_800_to_2500_nm": 34}, "ground_state": {"method": "r²SCAN", "program": "our DFT code", "energy_above_hull_meV_per_atom": 0, "magnetic_order_without_4f_moments": "none"}, "notes_on_the_results": {"notes": ["The free electrons' plasma energy is 3.34 eV (2.7 along a, 4.2 along b and 2.9 along c). The plasmon is given for light polarised along b, where the crystal conducts best. That polarisation's ε₁ first rises through zero at 2.20 eV, but with an ε₂ of 7.7 that is too damped to count as a plasmon. The lowest zero that is sharp, or has little loss, is the plasmon at 13.31 eV.", "For light polarised along b, the ε₂ of the transitions between bands is already over 1 at 0.3 eV, the lowest energy that is looked at, so no onset is given. A clear window, in which it stays under 1 just above the plasmon, is looked for only where the plasmon lies under 5 eV.", "At 633 nm, by axis, ε is −8.7 + 14i along a, −2.5 + 9.5i along b and −0.35 + 26i along c. Depending on the polarisation, it reflects 63% along a, 48% along b and 58% along c, a contrast of 15 points.", "The absorption of a small sphere of it in water has no strong, clear peak between 0.5 and 5 eV, but rises to 60 μm² per μm³ by 5 eV. The sphere's plasmon needs ε₁ near −3.5 and a small ε₂.", "From 2.21 eV to 3.27 eV, ε₁ is negative for one polarisation and positive for another, and that is the widest of several such stretches. But to count as hyperbolic it has to be larger in size than ε₂ in both, and no such range is 0.05 eV wide. Within that stretch it comes nearest at 2.52 eV, where ε is −0.80 + 7.6i along a, 3.5 + 8.8i along b and −8.4 + 13i along c.", "The remaining notes are on the crystal's structure and ground state.", "Learned potentials relaxed some other structures of this formula and put them higher, and DFT didn't calculate them, so one may still be lower."]}, "run_times": {"this_property": ["Our DFT code, r²SCAN single point with independent-particle optics (12 atoms, 224 k-points, 94 empty bands): 39 min on 4 vCPUs (AMD EPYC)."]}}